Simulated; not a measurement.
{"film": "amorphous In–Sn–Zn oxide (In:Sn:Zn = 4:1:1)", "defect": "an oxygen vacancy", "series": "Oxygen vacancies in amorphous In–Sn–Zn oxide (In:Sn:Zn = 4:1:1), from site to site", "method": "Plane-wave PAW DFT in our DFT code, at the one k-point (¼, ¼, ¼) and at the film's own fixed lattice. r²SCAN found the structures, with the middle of a smooth cutoff at 330 eV in the searches and then at 540 eV. HSE06, DD-PBE0 and HISS are single points at those structures, at 510 eV. DD-PBE0 has 1/ε∞ = 0.248 of exact exchange, by the film's calculated ε∞, and HISS is a double range-separated hybrid. An even number of electrons was relaxed without spin, and then tested for a lower magnetic state in r²SCAN, but in the hybrids only at saddles with a narrow gap. \"HSE06, relaxed\" is no single point, but has each structure converged again in HSE06. At each charge DFT relaxed starting structures about the site, and for a full shell that stayed there a learned potential proposed more. The lowest form at the site was taken, which needn't be the lowest in the cell. Where hops were searched, it then settled, step by step, into any lower minimum that it reaches with its electrons kept, either over less than 0.2 eV or, if that minimum is no hop away, by a way no higher than its lowest hop. Values are for the settled form unless they say otherwise. A vacancy lies at that O site of the perfect film which is left over when all O are matched to those by the least movement, so it can move while trapped electrons stay on some of the same metals. An ionised one often settles at another site, and its main level then includes that move. Annealing, which wasn't done, would let an ionised one find lower sites and the glass close up further about it, and so raise its levels. Where no other start held two electrons, some moved metals or an O by 1 to 3 Å to make room for them, and how fast such a form arises is unknown. A formation energy has the Fermi level at the conduction edge, counts O from ½O₂ and H from ½H₂ at rest, and has Kumagai and Oba's correction for a charge's images. A level (q/q′) is the Fermi level at which those charges tie. Levels are counted from the same method's conduction edge in the perfect cell, with its atoms at rest, so a negative one is in the gap and a positive one in the band. That edge is at Γ, from a 2×2×2 mesh. Electrons that spread over more than a quarter of the atoms are the band's, and give no value. Atoms' shares and charges, lengths and harmonic wavenumbers are r²SCAN's. A free energy adds the ideal gas and three modes for each atom that comes or goes, and no other change in the film's vibrations or edges. To see whether the glass itself had relaxed, each full shell's form was undone, with any missing O put back in the best of up to 25 holes. A form one hop away wasn't, and may include such a gain. It's the end of one of the lowest few hops, and others may end lower. A metal counts as bonded to O and to H within 2.65 and 2.45 Å for In, 2.6 and 2.35 Å for Sn and 2.5 and 2.25 Å for Zn. A bond to O is broken or made if it passes that by 0.15 Å on both sides. Coordinates are in Å from the O, the vacant site, the H or the middle of two H.", "film's_making": "The film is modelled by 6 cubic and periodic cells of 150 atoms, with no surface and no hydrogen of their own. They're fully oxidised (In at +3, Sn at +4, Zn at +2), so no cation dopes them, and they have no carriers. A learned potential cooled each from a melt, at 30 K/ps from 1,900 to 700 K, at no pressure. Its cations began mixed at random, and cells so small can't show whether they would separate. r²SCAN relaxed the cells to zero pressure, though a cube keeps a shear stress, mostly of 1 to 2 GPa, and aged them: it put a vacancy (neutral, and +2) or a proton at each O, or a hydride beside each metal atom, relaxed, undid that and relaxed again, and kept forms that were over 0.04 eV lower with no O–O or metal–metal bond. A wider search can still find lower ones. A sputtered or ALD film isn't made so, and its structure may differ.", "known_errors": "A random sample of defects was repeated, across some tens of amorphous oxides of In or Sn with various other cations. At the same structures, 34 r²SCAN levels differed in VASP by 0.03 eV, and 70 formation energies by 0.05 (root mean squares; 2 and 4% of the gap). From each method's conduction edge, 136 levels lay on average 0.53 eV higher in r²SCAN than in the RPA with G₀W₀'s edge, and 0.38 higher in HSE06 (20 and 14% of G₀W₀'s gap). DD-PBE0's and HISS's differed from the RPA's by 2 and 4% of it (root mean squares), though their gaps are 19 and 23% wider. None of those was a one-electron level, or that of a hydroxyl's own search. The following tests are of the same methods in amorphous In–Ga–Zn oxides, and not in this film. At 34 sites r²SCAN's search was repeated with twice the effort and another seed. Of their 60 forms, 49 kept their energy within 0.05 eV. Seven came out lower, by up to 0.4 eV (about 30% of r²SCAN's gap), and four higher, by up to 0.75. Forms in five compositions were relaxed again in cells eight times as large, in r²SCAN at the lower cutoff and with no new search. Some bare vacancies then gave their electrons to the band, and fell by 0.4 to 1.5 eV (30% of r²SCAN's gap or more), so the small cell can hold forms that a film wouldn't. They were all three neutral ones whose filled level lay within 0.3 eV of the conduction edge, three of 13 from there to 0.7, and seven of nine at +1 within 0.6, but none of 13 deeper forms. With electrons kept at the defect, 39 levels moved by 0.05 eV (root mean square; 4% of that gap), and 81 formation energies by 0.06, but 20 others, in which more than five atoms move over 0.5 Å, by 0.18 (15%). Where the ionised vacancy barely stays at its site, how far it settles depends on the search. ", "lab_check": "Nothing that this method gives for defects in this film has been checked against measurements. Against six measured amorphous oxides with Sn or Mg, HSE06's gaps were on average 31% too narrow, and HISS's and DD-PBE0's 12 and 15% off (root mean squares). What follows is of the same method in oxides of In, Ga and Zn alone. We found no measured thermodynamic level or formation energy of this defect in an amorphous film, so those and their trends with composition are unchecked. In crystalline ZnO, each method makes the vacancy deep, with no stable +1 charge, as is observed. Its filled level's depth there was 32% (1.0 eV) less than its absorption peak's energy in HSE06, which misses our bar of 0.8 eV, and 9 to 11% less in DD-PBE0 and HISS. With no bar set, 53 neutral vacancies' filled levels in amorphous InGaZnO₄ were compared with the mean optical depths of states in two sorts of transistor, which were put down to vacancies only by comparison with DFT. On average HSE06's were 17 and 31% too shallow, DD-PBE0's 36 and 13% too deep, and HISS's within 15%. HSE06's gap of amorphous InGaZnO₄ is 21% under measured ones, and DD-PBE0's and HISS's are 8 to 9% over.", "cell": {"atoms": "In40 Sn10 Zn10 O90", "side_Å": 12.62, "film's_density_g/cm³": 6.72}, "site": "cell 5, site 71 (InZn2), an O that was chosen at random, apart from its cell's others", "that_O_in_the_perfect_film": {"its_metals_(and_how_many_O_each_has)": "Zn at 1.90 Å (4 O), Zn at 1.94 Å (4 O), In at 2.04 Å (5 O)", "Bader_charge_e": -1.26, "electron's_potential_energy_over_the_mean_at_O_eV": 0.65, "atoms_within_3.5_Å_xyz": "O 0.00 0.00 0.00; Zn -1.47 -1.20 0.15; Zn 1.49 -1.10 0.56; In 0.00 1.69 -1.15; O -0.60 -2.74 -0.97; O 2.43 -1.26 -1.28; O 0.81 2.18 2.02; O -2.00 1.62 -1.82; O 0.74 -2.37 1.96; O -2.10 -1.17 2.07; O 2.89 -0.08 1.62; O 2.50 1.84 -1.20"}, "cell's_gap_eV": {"r²SCAN": 1.11, "HSE06": 2.09, "DD-PBE0": 2.77, "HISS": 3.01, "HSE06, relaxed": 2.17}, "calculated_static_permittivity_in_the_correction": 15.4, "charges": [{"charge": "+2", "starting_structures": "27, of which 1 went to another place or bonding", "film's_change": {"furthest_move": "O by 1.59 Å", "move_over_0.5_Å": "8 O and 2 Zn", "bonds_broken": "6 In–O and 2 Zn–O", "bonds_made": "1 In–O, 1 Sn–O and 3 Zn–O"}, "atoms_within_3.5_Å_xyz": "O -1.35 0.48 -0.91; Zn -1.64 -1.19 0.05; In 0.21 1.72 -1.18; O 1.96 -1.04 -1.29; Zn 2.04 -1.69 0.62; O -1.92 -1.12 2.00; O 0.82 2.13 1.93; O -0.85 -2.71 -0.94; O 0.88 -2.28 2.06; O 2.42 1.88 -1.20; O 2.93 -0.07 1.61; In -1.88 0.88 2.80", "formation_energy_eV": {"r²SCAN": 1.57, "HSE06": 1.72, "DD-PBE0": 2.32, "HISS": 2.79, "HSE06, relaxed": 1.8}, "of_which_the_images'_correction_in_r²SCAN_eV": 0.31}, {"charge": "+1", "starting_structures": "6, of which 3 gave electrons to the conduction band", "trapped_electrons": {"of_the_highest_filled_level": "In with 4 O has 22% (and gains 0.40 e), Zn with 3 O has 14% (and gains 0.19 e)", "closest_of_those_metals": "In–Zn at 3.10 Å, against 3.49 in the perfect film"}, "film's_change": {"furthest_move": "In by 1.32 Å", "move_over_0.5_Å": "1 In, 1 Zn and 1 O", "bonds_broken": "2 In–O", "bonds_made": "5 In–O, 1 Sn–O and 1 Zn–O"}, "trapped_electrons'_Kohn–Sham_level_eV": {"r²SCAN": -0.11, "HSE06": -0.49, "DD-PBE0": -1.12, "HISS": -0.96, "HSE06, relaxed": -0.64}, "formation_energy_eV": {"r²SCAN": 2.99, "HSE06": 2.97, "DD-PBE0": 3.29, "HISS": 3.73, "HSE06, relaxed": 3.01}, "of_which_the_images'_correction_in_r²SCAN_eV": 0.08}, {"charge": "0", "starting_structures": "29, of which 6 gave electrons to the conduction band", "trapped_electrons": {"of_the_highest_filled_level": "In with 4 O has 21% (and gains 0.68 e), Zn with 3 O has 18% (and gains 0.36 e)", "closest_of_those_metals": "In–Zn at 2.71 Å, against 3.49 in the perfect film"}, "film's_change": {"furthest_move": "In by 1.30 Å", "move_over_0.5_Å": "3 In, 6 O and 4 Zn", "bonds_broken": "6 In–O and 2 Zn–O", "bonds_made": "5 In–O, 1 Sn–O and 2 Zn–O"}, "atoms_within_3.5_Å_xyz": "In -0.86 1.39 -0.20; Zn -1.40 -1.23 0.26; O 0.91 1.90 1.64; O 1.23 -1.35 2.20; Zn 2.39 -1.49 0.67; O -0.58 -2.74 -0.94; O 2.41 -1.27 -1.26; O -2.04 1.51 -2.05; O -1.94 -1.41 2.24; O -2.48 1.73 1.36; O -0.13 3.34 -0.50; O 0.74 1.26 -3.14; Sn 1.88 0.57 2.90", "trapped_electrons'_Kohn–Sham_level_eV": {"r²SCAN": -0.06, "HSE06": -0.47, "DD-PBE0": -1.09, "HISS": -0.83, "HSE06, relaxed": -0.71}, "formation_energy_eV": {"r²SCAN": 2.87, "HSE06": 2.69, "DD-PBE0": 2.71, "HISS": 3.15, "HSE06, relaxed": 2.63}}], "level_(+2/0)_from_the_conduction_edge_eV": {"r²SCAN": 0.65, "HSE06": 0.48, "DD-PBE0": 0.19, "HISS": 0.18, "HSE06, relaxed": 0.42}, "stable_charge_at_the_conduction_edge,_before_any_hop": {"r²SCAN": "+2", "HSE06": "+2", "DD-PBE0": "+2", "HISS": "+2", "HSE06, relaxed": "+2"}, "those_methods_agree_on_it": true, "levels_with_every_charge_at_the_chosen_site_eV": {"(+2/+1)": {"r²SCAN": 1.42, "HSE06": 1.25, "DD-PBE0": 0.96, "HISS": 0.94, "HSE06, relaxed": 1.21}, "(+1/0)": {"r²SCAN": -0.11, "HSE06": -0.28, "DD-PBE0": -0.58, "HISS": -0.57, "HSE06, relaxed": -0.38}}, "correlation_energy_U_there,_the_second_electron's_level_less_the_first's_eV": {"r²SCAN": -1.53, "HSE06": -1.53, "DD-PBE0": -1.54, "HISS": -1.51, "HSE06, relaxed": -1.6}, "notes": ["At charge +2, the film doesn't go back once the defect is undone, but in r²SCAN stays 0.37 eV over where it began.", "At charge +1, in r²SCAN and HSE06, the highest filled level lies over the conduction edge or within 0.6 eV of it, so in a larger cell the band may take its electrons.", "At charge 0, in r²SCAN, the highest filled level lies over the conduction edge or within 0.3 eV of it, so in a larger cell the band may take its electrons.", "At charge 0, the film doesn't go back once the defect is undone, but in r²SCAN stays 0.15 eV over where it began."], "note_on_the_runs": "A run of rough relaxations has up to four, with the time of all and the steps of the longest.", "run_times": ["rough r²SCAN relaxations of a search, in our DFT code, 50 runs (149 to 150 atoms): 57 to 1,949 s each on 4 vCPUs (AMD EPYC, AMD EPYC 9755, Intel Xeon).", "relaxations with a learned potential, and not DFT, 2 runs (149 atoms): 6 to 9 s each on one shared H100.", "r²SCAN relaxation and single point, in our DFT code, 6 runs (149 to 150 atoms): 193 to 515 s each on 8 vCPUs (AMD EPYC, Intel Xeon).", "single points in HSE06, DD-PBE0, HISS, with the search for lower states, in our DFT code, 4 runs (149 to 150 atoms): 35 to 148 s each on one H100.", "HSE06 relaxation and single point, in our DFT code, 4 runs (149 to 150 atoms): 20 to 53 s each on one H100.", "the molecule O₂ in each method, in our DFT code (2 atoms): 44 s on one H200.", "r²SCAN force constants by finite differences, in our DFT code (150 atoms): 322 s on 8 vCPUs (Intel Xeon).", "single points in r²SCAN, HSE06, DD-PBE0, HISS, with the search for lower states, in our DFT code (150 atoms): 2,182 s on 32 vCPUs (AMD EPYC).", "single points in HSE06, with the search for lower states, in our DFT code (150 atoms): 34 s on one H100."]}